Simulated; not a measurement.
{"formula": "LaYCo6", "space_group": "R3m", "property": "relaxed structure and formation energy", "method": {"name": "r²SCAN", "program": "dft", "known_error": "On magnetic metals in our tests, it missed measured formation enthalpies by 0.08 eV per atom and volumes by 2% on average. Its competing phases and elements may have used any of our builds. Put on one zero, their energies agreed within 0.13 meV per atom in nine of ten, but about one magnetic run in fifty ended in another state."}, "notes": ["The hull is built from a list of measured and predicted phases of these elements, in the same method. Most of those were relaxed by a learned potential and then loosely by DFT, which in a few left the potential's cell as it was.", "In our tests the cohesive energies of 22 transition metals missed by 0.4 eV per atom on average, and a compound carries its elements' errors in proportion.", "The states at the Fermi level are averaged over about 0.1 eV.", "A label such as La1 counts that element's sites, in the structure's order.", "The formation energy is relative to double hcp La, hcp Y (ferromagnetic in r²SCAN, unlike the real metal; the moments lower that metal by about 40 meV per Y atom) and ferromagnetic fcc Co (lower in r²SCAN than its usual form).", "Our list of phases has no other structure of this formula, so none was compared.", "r²SCAN puts the magnetic metals Cr, Fe and Co too low in energy beside many of their compounds, so one that has been made can seem unstable, most of all where that element is among its competing phases. In our tests, the formation energies of CoSb, Co₂P, Zr₂Co, HfCo₂, FeGe, FeSi and Cr₃Si lay about 0.1 to 0.2 eV per atom above measured ones, but those of Pt's alloys with Cr or Fe (CrPt₃, FePt, FePt₃ and Fe₃Pt) lay about as far below.", "r²SCAN can give a metal moments that are too large, or that the real one lacks, and can choose the wrong order."], "values": {"formation_energy_eV_per_atom": -0.007, "energy_above_hull_meV_per_atom": 82, "cohesive_energy_eV_per_atom": 4.56, "band_gap_eV": 0.0, "states_at_fermi_level_per_eV_per_atom": 0.82, "unenhanced_sommerfeld_coefficient_mJ_per_K2_per_mol_of_atoms": 1.93, "density_g_per_cm3": 7.91, "volume_Å3_per_atom": 15.26, "magnetic_order": "ferromagnetic", "kind_of_order_is_decided_in_this_method": true, "net_moment_μB_per_formula_unit": 8.05, "dimensions_of_bonding": 3, "is_polar": true, "nearest_neighbours_Å": {"Co–Co": 2.32, "Y–Co": 2.94, "La–Co": 2.98}, "neighbours": {"La1": "12 Co (6 at 2.98, 3 at 3.00 and 3 at 3.14 Å) and 4 Y (3 at 3.17 and 1 at 3.47 Å)", "La2 and La3": "12 Co at 2.99 to 3.21 Å, 3 La at 3.16 Å and 1 Y at 3.52 to 3.54 Å", "Y1": "18 Co (6 at 2.94, 6 at 3.17 and 6 at 3.18 Å) and 2 La at 3.47 and 3.52 Å", "Y2": "18 Co (6 at 2.94 and 12 at 3.18 Å), 1 Y at 3.44 Å and 1 La at 3.54 Å", "Y3": "12 Co (6 at 2.98, 3 at 3.00 and 3 at 3.16 Å), 3 La at 3.17 Å and 1 Y at 3.44 Å", "Co1, Co3, Co4 and Co6": "9 Co (6 at 2.32 to 2.49 and 3 at 2.96 Å) and 3 Y at 2.94 Å", "Co2": "6 Co (3 at 2.55 and 3 at 2.56 Å), 3 La at 3.00 Å and 3 Y at 3.00 Å [icosahedron]", "Co5": "6 Co at 2.62 Å and 6 La (3 at 2.99 and 3 at 3.00 Å) [icosahedron]", "Co7 and Co9": "7 Co at 2.32 to 2.70 Å, 3 La at 3.03 to 3.21 Å and 2 Y at 3.17 to 3.18 Å [icosahedron]", "Co8": "7 Co at 2.33 to 2.68 Å, 2 La at 2.98 Å and 3 Y (1 at 3.16 and 2 at 3.18 Å) [icosahedron]", "Co10": "7 Co at 2.33 to 2.69 Å, 4 Y (2 at 2.98 and 2 at 3.18 Å) and 1 La at 3.14 Å [icosahedron]"}, "lowest_mixture_of_other_formulas": [{"formula": "YCo11", "space_group": "I4_1/amd", "share_of_atoms": 0.42, "formation_energy_eV_per_atom": -0.06, "structure_is_from": "our own calculations"}, {"formula": "Y3Co8", "space_group": "Im-3m", "share_of_atoms": 0.33, "formation_energy_eV_per_atom": -0.14, "structure_is_by_analogy": true}, {"formula": "LaCo", "space_group": "P6_3/mmc", "share_of_atoms": 0.25, "formation_energy_eV_per_atom": -0.07, "structure_is_from": "our own calculations"}], "energy_above_that_mixture_meV_per_atom": 82}, "structure": {"cell": {"a": 5.087, "c": 49.01}, "sites": [["La", "3a", 0, 0, 0], ["La", "3a", 0, 0, 0.1427], ["La", "3a", 0, 0, 0.5], ["Y", "3a", 0, 0, 0.0709], ["Y", "3a", 0, 0, 0.5721], ["Y", "3a", 0, 0, 0.6423], ["Co", "3a", 0, 0, 0.2353], ["Co", "3a", 0, 0, 0.3212], ["Co", "3a", 0, 0, 0.4074], ["Co", "3a", 0, 0, 0.7339], ["Co", "3a", 0, 0, 0.8213], ["Co", "3a", 0, 0, 0.9089], ["Co", "9b", 0.1565, 0.8435, 0.8667], ["Co", "9b", 0.1575, 0.8425, 0.3651], ["Co", "9b", 0.1767, 0.8233, 0.4426], ["Co", "9b", 0.1762, 0.8238, 0.9442]], "relaxed_in": "r²SCAN", "before_relaxation": {"source": "a guess, made by putting other elements into another crystal's structure, and relaxing or resizing it with learned potentials", "space_group": "R3m", "cell": {"a": 5.009, "c": 49.999}, "sites": [["La", "3a", 0, 0, 0], ["La", "3a", 0, 0, 0.1423], ["La", "3a", 0, 0, 0.5004], ["Y", "3a", 0, 0, 0.0706], ["Y", "3a", 0, 0, 0.5719], ["Y", "3a", 0, 0, 0.6415], ["Co", "3a", 0, 0, 0.2352], ["Co", "3a", 0, 0, 0.3207], ["Co", "3a", 0, 0, 0.4074], ["Co", "3a", 0, 0, 0.7341], ["Co", "3a", 0, 0, 0.8214], ["Co", "3a", 0, 0, 0.9084], ["Co", "9b", 0.1579, 0.8421, 0.8664], ["Co", "9b", 0.159, 0.841, 0.3648], ["Co", "9b", 0.1754, 0.8246, 0.4429], ["Co", "9b", 0.1751, 0.8249, 0.944]]}}, "notes_on_the_results": {"notes": ["DFT reaches this structure both by itself and after a learned potential has taken the relaxation's first steps. No distortion of lower symmetry was looked for, except any that an order of spins or orbitals brings, so the crystal may be unstable against one.", "The relaxed crystal is itself among the listed phases, one built by analogy with a form of GdYCo₆."]}, "run_times": {"relaxation_and_ground_state": ["The learned potential PET-OMat, first guess at the structure, which DFT may not use (24 atoms): 18 s on 4 vCPUs (AMD EPYC).", "r²SCAN single point, 2 runs (24 atoms, spin-polarised): 2.5 min (25 k-points) and 6.8 min (49 k-points) on 4 vCPUs (Intel Xeon).", "r²SCAN single point, 7 runs (24 atoms, 98 k-points, spin-polarised, light settings): 80 s to 10 min each on 16 vCPUs (Intel Xeon), summing to 33 min.", "r²SCAN relaxation, 7 runs (spin-polarised): from 40 s (24 atoms, 49 k-points, 5 steps) to 4.0 min (24 atoms, 121 k-points, 7 steps) on 16 vCPUs (Intel Xeon), summing to 19 min.", "r²SCAN single point (24 atoms, 98 k-points, light settings): 53 s on 4 vCPUs (Intel Xeon).", "r²SCAN single point, 51 runs (spin-polarised): from 29 s (24 atoms, 98 k-points, light settings) to 7.7 min (48 atoms, 49 k-points, light settings) on 16 vCPUs, summing to 83 min.", "r²SCAN single point with band energies (24 atoms, 338 k-points, bands at 88 k-points, spin-polarised): 3.1 min on 16 vCPUs (Intel Xeon).", "Together these used 38 vCPU-hours."]}}